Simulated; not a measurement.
{"material": "Au₈Al₃ with Cu on 10 of 32 Au sites and Pb on 4 of 12 Al sites", "family": "alloyed compounds of solder joints and wire bonds", "design": {"compound": "Au8Al3", "pad_additive": "Cu", "pad_percent": 30, "solder_additive": "Pb", "solder_percent": 30}, "formula": "Au11Cu5Al4Pb2", "started_from": "a structure of the plain compound from a list of calculated crystals, which a learned potential may have relaxed", "space_group_of_that_start": "R-3c", "method": "r²SCAN, at 0 K, with the cell and atoms relaxed and without spin–orbit coupling", "check_against_measurements": {"summary": "For plain compounds the change of volume passed its check against diffraction, where differences between two missed by 1.6 percentage points (root mean square, 106 crystals), or 2.1 for those of Fe and Co (19). So did an additive's effect on it in alloys without Fe or Co, missing by 0.8 in 10 series. The heat was compared with calorimetry on 52 crystals, and on 11 additions, whose effects it missed by 3.7 kJ for each mole of atoms, against a bar of 2.5, and the energy above rivals is unchecked.", "properties": {"change of volume": {"bar": "missed, with an error in an additive's effect of 1.01 percentage points in alloys with Fe or Co, the only ones that missed, against a bar of 1 and 1.7 for predicting no change", "least_change_taken_as_resolved": "2.2 percentage points"}, "heat of reaction": {"bar": "missed, with an error in a change of 11 kJ for each mole of atoms, against a bar of 8 and 27 for predicting no change", "least_change_taken_as_resolved": "11.1 kJ/mol of atoms"}}}, "warnings": "The compound is in the lowest of the ordered structures that were tried, which isn't always the one that is known, and it may form only when hot or under pressure. Most measured compounds of Cu, Ni, Fe and Co give out more heat than is calculated, so a positive heat needn't mean that one doesn't form. The rivals are the elements and a list of binary compounds, calculated in the same way, with no solid solutions or ternary compounds. Phonons aren't tested.", "volume_change_on_forming_from_the_solid_elements_percent": 1.5, "heat_of_formation_kJ_per_mole_of_atoms": -15.78, "energy_above_its_rivals_kJ_per_mole_of_atoms": 3.37, "rivals_lowest_mixture_by_shares_of_the_atoms": {"Au2Al": 0.545, "AuPb2": 0.136, "Cu3Au": 0.273, "CuAu": 0.045}, "largest_move_of_an_atom_on_relaxing_angstrom": 1.67, "largest_strain_of_the_cells_shape_percent": 9.3, "passes_the_test_of_stability": false, "test_of_stability": "On relaxing, no atom moves by over 0.6 Å and the cell's shape strains by at most 12%. The crystal also lies at most 5 kJ for each mole of atoms above its rivals, or, if the compound without additives already lies above its own rivals, at most 5 kJ more than that.", "volume_cubic_angstrom_per_atom": 17.351, "density_g_per_cm3": 13.079, "structure_before_relaxing": {"cell_angstrom": [[7.8634, 0.0, 0.0], [3.9317, 6.8099, 0.0], [3.9317, 2.27, 14.3341]], "symbols": ["Al", "Pb", "Pb", "Al", "Pb", "Al", "Al", "Al", "Al", "Al", "Al", "Pb", "Cu", "Au", "Cu", "Au", "Au", "Au", "Au", "Au", "Au", "Au", "Au", "Au", "Au", "Au", "Au", "Au", "Au", "Au", "Au", "Au", "Cu", "Cu", "Cu", "Au", "Au", "Au", "Cu", "Cu", "Cu", "Cu", "Au", "Cu"], "fractional_positions": [[0.5, 0.5, 0.5], [0.0, -0.0, 0.0], [0.65627, 0.65627, 0.0312], [0.84373, 0.84373, 0.4688], [0.34373, 0.34373, 0.9688], [0.15627, 0.15627, 0.5312], [0.25, 0.93373, 0.25], [0.93373, 0.56627, 0.25], [0.56627, 0.25, 0.25], [0.75, 0.06627, 0.75], [0.06627, 0.43373, 0.75], [0.43373, 0.75, 0.75], [0.71751, 0.71751, 0.84747], [0.78249, 0.78249, 0.65253], [0.28249, 0.28249, 0.15253], [0.21751, 0.21751, 0.34747], [0.43714, 0.43714, 0.68857], [0.06286, 0.06286, 0.81143], [0.56286, 0.56286, 0.31143], [0.93714, 0.93714, 0.18857], [0.50379, 0.79609, 0.55118], [0.79609, 0.14893, 0.55118], [0.14893, 0.5038, 0.55118], [0.99621, 0.35107, 0.94882], [0.35107, 0.70391, 0.94882], [0.70391, 0.99621, 0.94882], [0.4962, 0.20391, 0.44882], [0.20391, 0.85107, 0.44882], [0.85107, 0.49621, 0.44882], [0.00379, 0.64893, 0.05118], [0.64893, 0.29609, 0.05118], [0.29609, 0.00379, 0.05118], [0.85277, 0.37499, 0.65713], [0.37499, 0.1151, 0.65713], [0.1151, 0.85277, 0.65713], [0.64723, 0.3849, 0.84287], [0.3849, 0.12501, 0.84287], [0.12501, 0.64723, 0.84287], [0.14723, 0.62501, 0.34287], [0.62501, 0.8849, 0.34287], [0.8849, 0.14723, 0.34287], [0.35277, 0.6151, 0.15713], [0.6151, 0.87499, 0.15713], [0.87499, 0.35277, 0.15713]]}, "structure_after_relaxing": {"cell_angstrom": [[7.5531, -0.0748, 0.2862], [3.7118, 6.4939, 0.1476], [4.2766, 2.1511, 15.642]], "symbols": ["Al", "Pb", "Pb", "Al", "Pb", "Al", "Al", "Al", "Al", "Al", "Al", "Pb", "Cu", "Au", "Cu", "Au", "Au", "Au", "Au", "Au", "Au", "Au", "Au", "Au", "Au", "Au", "Au", "Au", "Au", "Au", "Au", "Au", "Cu", "Cu", "Cu", "Au", "Au", "Au", "Cu", "Cu", "Cu", "Cu", "Au", "Cu"], "fractional_positions": [[0.51769, 0.51259, 0.46787], [-0.07343, 0.04288, -0.00453], [0.71822, 0.69311, 0.02745], [0.85252, 0.8431, 0.46645], [0.29516, 0.29447, 0.98827], [0.16065, 0.15075, 0.52937], [0.28786, 0.92433, 0.27228], [0.95135, 0.54862, 0.2763], [0.6004, 0.22425, 0.27236], [0.72593, 0.10818, 0.71241], [0.08109, 0.42249, 0.71391], [0.3202, 0.7128, 0.83108], [0.63992, 0.72682, 0.86262], [0.75715, 0.7757, 0.65467], [0.30685, 0.24948, 0.17239], [0.24484, 0.22332, 0.34354], [0.43066, 0.45878, 0.65451], [0.09999, 0.0727, 0.70475], [0.59865, 0.56352, 0.27934], [0.95158, 0.89652, 0.28373], [0.50066, 0.79698, 0.55122], [0.79618, 0.14762, 0.54134], [0.15022, 0.50305, 0.54279], [0.98885, 0.38739, 0.89126], [0.35555, 0.68707, 1.00592], [0.67404, 1.04952, 0.8846], [0.51385, 0.18079, 0.44465], [0.20111, 0.86813, 0.44228], [0.87644, 0.50129, 0.44601], [0.03963, 0.60525, 0.11311], [0.63316, 0.33703, 0.10947], [0.24966, -0.03392, 0.11855], [0.81642, 0.41954, 0.61885], [0.42749, 0.12852, 0.6201], [0.11275, 0.81773, 0.61385], [0.72838, 0.39825, 0.78693], [0.37555, 0.10317, 0.79081], [-0.0168, 0.74143, 0.78028], [0.23452, 0.5696, 0.36705], [0.59667, 0.84468, 0.36605], [0.87507, 0.21281, 0.36259], [0.29734, 0.58674, 0.20537], [0.66102, 0.92693, 0.18964], [0.94503, 0.27594, 0.1985]]}, "additives_sites": "One ordered arrangement, the lowest that the learned potential PET-MAD found on relaxing candidates. It also gave the starting volume.", "run_times": ["search of arrangements with the learned potential PET-MAD (44 atoms): 1,426 s on 16 vCPUs (AMD EPYC).", "r²SCAN relaxation of the cell (44 atoms): 4,807 s on 16 vCPUs (AMD EPYC).", "r²SCAN relaxation of the cell, 4 runs (44 atoms): 4,948 to 5,239 s each on 60 vCPUs (Intel Xeon).", "r²SCAN bands in the DFT code (44 atoms): 204 s on 60 vCPUs (AMD EPYC)."]}